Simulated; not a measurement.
{"formula": "Li4InRh3O8", "space_group": "R-3m", "property": "refractive index and optical absorption", "method": {"name": "r²SCAN by independent particles, moved to HSE06's gap, without excitons, local fields, phonons or spin–orbit coupling", "program": "dft", "known_error": "In our tests on 54 crystals with direct gaps over 1.2 eV, it missed the refractive index measured below the gap by 3% on average, while Abbe numbers were about a quarter too high, and absorption near the edge was often only half the measured."}, "notes": ["If this gap lies between the filled and the empty d levels of Rh, excitations within that shell can absorb light far below it.", "The onsets share the error of HSE06's gap. In our tests on 13 compounds of Ru, Rh or Os without moments, to which it gave under 2.3 eV, HSE06's gap was always wider than the measured one, by 0.35 eV on average.", "Coordinates of k are in the reciprocal axes of the conventional cell.", "The remaining notes are on the crystal's structure and ground state.", "The gap of an oxide of Zn, Cd, In or tetravalent Sn in r²SCAN is often half the real one."], "values": {"refractive_index_at_long_wavelengths": 2.25, "electronic_permittivity": 5.07, "refractive_index_at_589_nm": 2.34, "refractive_index_at_589_nm_by_polarisation": {"across c": 2.41, "along c": 2.18}, "birefringence_at_long_wavelengths": 0.2, "birefringence_at_589_nm": 0.229, "abbe_number": 18, "onset_of_direct_absorption_at_1_per_μm_eV": 3.48, "onset_above_band_gap_eV": 0.19, "onset_of_direct_absorption_at_10_per_μm_eV": 3.73, "direct_absorption_at_589_nm_per_μm": 0, "efficiency_of_an_ideal_solar_cell_0.5_μm_thick_by_direct_absorption_percent": 1.4}, "structure": {"cell": {"a": 6.12, "c": 14.411}, "sites": [["Li", "3a", 0, 0, 0], ["Li", "9e", 0.5, 0, 0], ["In", "3b", 0, 0, 0.5], ["Rh", "9d", 0.5, 0, 0.5], ["O", "6c", 0, 0, 0.2411], ["O", "18h", 0.1606, 0.8394, 0.0875]], "relaxed_in": "r²SCAN", "starting_structure": "a calculated one from the Alexandria database"}, "ground_state": {"method": "r²SCAN", "program": "dft", "energy_above_hull_meV_per_atom": 15, "magnetic_order": "none"}, "notes_on_the_results": {"notes": ["Every transition is moved up by 1.51 eV, which makes the least direct gap 3.28 eV, as in HSE06. That is also its band gap. The calculated cell is nearly 4 copies of a smaller one, whose bands it folds together, so the least direct gap here may be an indirect gap of that smaller cell.", "The transition across r²SCAN's least direct gap, at the zone-boundary point k = (0, 0.5, 1) in this cell's folded zone, is forbidden or nearly so: its Kane energy 2|p|²/m is under 0.01 eV. The first transition at that point whose mean Kane energy is 1 eV or more lies 2.89 eV higher.", "The polarisations' onsets lie close together: their spread, from where one reaches 1 per μm to where all do, is 0.04 eV.", "Up to 10 eV, the mean ε₂, smoothed by 0.1 eV, has peaks of 4.6 at 4.7 eV and 11 at 7.4 eV."]}, "run_times": {"this_property": ["HSE06 single point (16 atoms, 4×4×4 k-mesh): 14 s on 16 vCPUs (Intel Xeon).", "r²SCAN single point with independent-particle optics (16 atoms, 5×5×5 k-mesh, 116 bands, k·p interpolation between the k-points): 90 s on 4 vCPUs (Intel Xeon).", "r²SCAN single point with independent-particle optics (16 atoms, 5×5×5 k-mesh, 1 k-point for the optics, 37 empty bands): 14 s on 4 vCPUs (Intel Xeon).", "Together these used 11 vCPU-minutes."]}}